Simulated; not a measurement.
{"material": "amorphous In₆₀Ga₃₅Sn₅ oxide", "family": "amorphous oxide semiconductors", "design": {"base": "In", "second": "Ga", "second_percent": 35, "third": "Sn", "third_percent": 5, "fourth": null, "fourth_percent": 0}, "nominal_atomic_percent": {"Ga": 13.86, "In": 23.76, "O": 60.4, "Sn": 1.98}, "method": "One cell of this glass, which learned potentials quenched from the melt and DFT then relaxed. One cell's values scatter about the glass's. Springs kept the hot anions from pairing. So fast a quench leaves more disorder than a real glass has, and the composition may really crystallise or unmix. VASP then calculated the cells in r²SCAN+rVV10 at one k-point, without spin. A cell counts as relaxed if no force is over 0.15 eV/Å. A learned potential proposes how the ions follow a strain or a field, and directions in which it slides are pinned. That can leave one cell's modulus a fifth too high. The moduli are Voigt's averages, an upper bound. Neighbours are counted within 1.32 times the cation's usual distance to its three nearest anions, and their means are over the cations. The mean bond length averages each kind of bond's median. The formation energy is from the elements' crystals and molecules, whose runs had their own cutoff and k-meshes, with no correction. The electrons' responses are plain r²SCAN's. ε∞ is from our DFT code, by perturbation theory on a 3×3×3 mesh, with the cells as VASP had relaxed them. The ions' part of κ is VASP's, with Born charges from a finite field at one k-point. The spectrum is VASP's, of independent electrons on a 3×3×3 mesh, with the empty bands raised by HSE06's shift. Tauc's line is fitted where α is 30,000 to 200,000 per cm, and no gap is given where it ends well below the cells' lowest transitions. The index is at 633 nm, from our DFT code's ε∞, with that spectrum's dispersion.", "check_against_measurements": {"summary": "Against measurements on dense films and bulk glasses of oxides and oxynitrides, this method's mean error, and its root-mean-square error in a change, were: density 1% low and 5% (45 cases); Young's modulus 18% low and 21% (29 cases); index 1% high and 3% (34 cases); dielectric constant κ 3% low and 37% (76 cases); Tauc gap 13% low and 23% (31 cases, and 1 with no value). Over amorphous materials of all sorts, they were 1% high and 2% for 50 bond lengths, and 1% high and 13% for 53 coordination numbers. No formation energy or thermal conductivity was compared. Those cases had ε∞ from VASP's finite field at one k-point, so the index and κ with our DFT code's ε∞ haven't been compared with measurements.", "properties": {"density": {"bar": "met", "least_change_taken_as_resolved": "12%"}, "Young's modulus": {"bar": "missed, with an error in a change of 21% (23% among films), against a bar of 11% and 64% for predicting no change", "least_change_taken_as_resolved": "26%"}, "refractive index": {"bar": "missed, with an error in a change of 4.1% among films, against a bar of 3.5% and 19% for predicting no change", "least_change_taken_as_resolved": "7%"}, "dielectric constant κ": {"bar": "missed, with an error in a change of 37% (45% among films), against a bar of 15% and 90% for predicting no change", "least_change_taken_as_resolved": "57%"}, "mean bond length": {"bar": "missed, with an error in a change of 2.7% among films, against a bar of 2% and 22% for predicting no change", "least_change_taken_as_resolved": "4%"}, "mean coordination number": {"bar": "missed, with an error in a change of 13% (15% among films), against a bar of 10% and 69% for predicting no change", "least_change_taken_as_resolved": "17%"}}}, "atoms_in_the_cell": {"Ga": 14, "In": 24, "O": 61, "Sn": 2}, "density_g_per_cm3": 6.478, "youngs_modulus_gpa": 120.979, "mean_coordination": 5.35, "mean_bond_length_angstrom": 2.088, "formation_energy_ev_per_atom": -1.85, "static_dielectric_constant": 15.241, "refractive_index": 2.126, "bulk_modulus_gpa": 113.193, "shear_modulus_gpa": 45.761, "electronic_dielectric_constant": 4.284, "hse06_gap_between_levels_at_gamma_ev": 2.43, "failures": [], "structure_from_the_learned_potential": {"cubic_cell_side_angstrom": 10.834, "positions_angstrom": {"Ga": [[4.602, 9.994, 3.163], [5.037, 0.969, 5.699], [9.748, 7.298, 2.565], [3.363, 2.593, 0.391], [9.162, 1.532, 9.649], [1.944, 0.103, 2.386], [6.679, 1.861, 2.792], [9.106, 3.984, 7.259], [3.876, 8.025, 0.605], [4.621, 0.114, 0.252], [10.586, 10.193, 4.316], [2.798, 5.239, 1.328], [7.481, 6.584, 1.114], [7.951, 1.764, 5.709]], "In": [[0.7, 6.943, 0.089], [9.816, 7.03, 8.484], [5.688, 6.504, 3.498], [1.969, 7.639, 3.202], [0.024, 0.847, 7.334], [6.197, 1.76, 8.791], [7.655, 9.756, 7.236], [6.129, 3.761, 0.631], [4.449, 7.513, 6.069], [8.343, 9.352, 10.786], [1.287, 8.405, 6.819], [3.195, 2.575, 7.499], [0.862, 3.803, 9.465], [9.799, 1.395, 1.806], [3.829, 5.275, 9.031], [3.605, 2.823, 3.667], [7.492, 9.527, 3.834], [5.862, 4.454, 6.27], [1.177, 9.994, 10.288], [1.335, 5.32, 5.865], [8.922, 4.258, 10.778], [8.503, 4.385, 3.298], [8.828, 6.663, 5.556], [6.478, 7.104, 9.054]], "O": [[5.379, 8.54, 4.224], [7.411, 2.684, 4.247], [10.562, 0.201, 9.209], [3.251, 8.92, 7.072], [0.132, 9.927, 6.127], [10.369, 4.126, 5.879], [8.574, 0.465, 0.301], [2.434, 2.489, 9.593], [4.584, 2.808, 5.629], [6.827, 7.996, 0.161], [4.766, 9.446, 1.34], [4.361, 7.653, 9.68], [2.773, 9.514, 3.23], [3.872, 6.722, 2.01], [3.181, 10.458, 9.817], [7.861, 7.75, 2.742], [5.877, 10.468, 9.671], [8.305, 8.678, 5.591], [9.121, 10.771, 3.361], [9.731, 1.407, 5.67], [1.563, 1.855, 6.45], [1.212, 6.137, 2.018], [10.131, 2.974, 3.152], [7.855, 2.885, 1.671], [4.268, 4.482, 0.109], [2.271, 7.151, 5.28], [6.537, 5.331, 2.106], [10.77, 6.823, 6.638], [2.227, 4.604, 7.69], [6.79, 0.291, 5.659], [1.961, 3.798, 4.545], [8.076, 0.739, 8.105], [3.299, 0.943, 1.442], [2.567, 3.484, 1.842], [0.959, 0.788, 3.827], [10.304, 2.695, 0.048], [0.701, 8.233, 8.972], [7.155, 5.466, 10.335], [10.347, 5.463, 9.732], [9.858, 6.002, 3.926], [10.11, 2.83, 8.308], [5.875, 8.656, 7.436], [5.23, 6.084, 7.637], [5.226, 2.904, 2.439], [4.555, 5.703, 5.026], [4.964, 3.485, 8.199], [7.225, 5.489, 4.844], [4.089, 0.681, 4.195], [4.585, 0.714, 7.481], [6.321, 0.065, 2.768], [2.067, 8.451, 0.657], [8.312, 8.416, 8.792], [0.556, 0.09, 1.214], [0.051, 8.528, 3.508], [9.876, 8.081, 0.751], [2.097, 5.471, 10.362], [7.489, 3.144, 6.878], [5.09, 1.914, 10.702], [9.085, 5.641, 1.505], [7.698, 2.828, 9.785], [8.432, 5.724, 7.5]], "Sn": [[0.382, 2.558, 4.768], [4.431, 9.635, 8.508]]}}, "structure_relaxed_by_dft": {"cubic_cell_side_angstrom": 10.822, "positions_angstrom": {"Ga": [[4.588, 9.99, 3.16], [5.029, 0.976, 5.693], [9.728, 7.308, 2.561], [3.359, 2.561, 0.381], [9.173, 1.529, 9.633], [1.944, 0.097, 2.391], [6.689, 1.869, 2.801], [9.065, 3.995, 7.288], [3.875, 7.99, 0.6], [4.665, 0.096, 0.265], [10.564, 10.187, 4.313], [2.786, 5.212, 1.333], [7.467, 6.575, 1.1], [7.945, 1.764, 5.733]], "In": [[0.681, 6.925, 0.105], [9.816, 7.038, 8.488], [5.703, 6.512, 3.497], [1.973, 7.617, 3.196], [0.026, 0.842, 7.325], [6.204, 1.789, 8.772], [7.66, 9.751, 7.215], [6.106, 3.761, 0.641], [4.428, 7.503, 6.05], [8.286, 9.362, 10.754], [1.29, 8.401, 6.812], [3.19, 2.59, 7.492], [0.865, 3.798, 9.452], [9.802, 1.395, 1.799], [3.822, 5.3, 9.028], [3.593, 2.835, 3.67], [7.469, 9.535, 3.829], [5.846, 4.462, 6.251], [1.188, 9.971, 10.285], [1.304, 5.324, 5.86], [8.918, 4.243, 10.789], [8.507, 4.388, 3.31], [8.824, 6.67, 5.56], [6.503, 7.056, 9.005]], "O": [[5.377, 8.547, 4.238], [7.41, 2.704, 4.265], [10.572, 0.199, 9.203], [3.253, 8.908, 7.082], [0.138, 9.918, 6.125], [10.311, 4.129, 5.872], [8.57, 0.472, 0.298], [2.425, 2.458, 9.571], [4.575, 2.816, 5.628], [6.807, 7.972, 0.124], [4.779, 9.403, 1.347], [4.357, 7.583, 9.662], [2.765, 9.495, 3.244], [3.867, 6.698, 2.026], [3.212, 10.401, 9.827], [7.827, 7.75, 2.737], [5.925, 10.439, 9.66], [8.331, 8.691, 5.568], [9.097, 10.772, 3.347], [9.726, 1.392, 5.659], [1.563, 1.864, 6.443], [1.199, 6.109, 2.025], [10.123, 2.979, 3.148], [7.858, 2.89, 1.663], [4.245, 4.469, 0.108], [2.267, 7.148, 5.285], [6.529, 5.321, 2.108], [10.75, 6.823, 6.638], [2.208, 4.616, 7.688], [6.781, 0.283, 5.635], [1.948, 3.815, 4.546], [8.085, 0.756, 8.058], [3.312, 0.914, 1.435], [2.554, 3.449, 1.847], [0.952, 0.801, 3.823], [10.322, 2.695, 0.053], [0.721, 8.221, 8.97], [7.136, 5.436, 10.318], [10.319, 5.451, 9.717], [9.855, 6.01, 3.929], [10.113, 2.824, 8.291], [5.886, 8.638, 7.414], [5.214, 6.082, 7.596], [5.219, 2.904, 2.448], [4.537, 5.692, 4.991], [4.949, 3.5, 8.205], [7.219, 5.5, 4.854], [4.065, 0.692, 4.192], [4.593, 0.713, 7.487], [6.304, 0.075, 2.74], [2.06, 8.425, 0.677], [8.315, 8.426, 8.772], [0.561, 0.089, 1.207], [0.06, 8.529, 3.49], [9.839, 8.084, 0.731], [2.078, 5.459, 10.353], [7.447, 3.144, 6.898], [5.11, 1.905, 10.684], [9.082, 5.646, 1.507], [7.719, 2.828, 9.761], [8.388, 5.749, 7.524]], "Sn": [[0.376, 2.568, 4.768], [4.459, 9.62, 8.496]]}}, "run_times": ["r²SCAN response to a field in our DFT code, 4 runs (101 atoms): 31 to 35 s each on one H100."]}